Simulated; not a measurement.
{"formula": "ZnSnAsP", "space_group": "R3m", "property": "infrared spectrum", "method": {"name": "r²SCAN, from the harmonic vibrations at Γ and the Born charges", "program": "dft", "known_error": "In our tests of r²SCAN on 200 measured infrared and Raman lines of 41 crystals, half of the frequencies were within 1.6% and nine in ten within 7%, soft ones worst, but no intensity was compared with a measurement."}, "notes": ["By symmetry, the optical modes are 3A1 + 3E, seen in both Raman and infrared spectra.", "Only a few kinds of bond are examined in naming a mode's motion, so it may also stretch others.", "The lines are at their harmonic, transverse frequencies. Stability away from Γ wasn't calculated. Intensities are areas, averaged over directions and for a mole of the formula as it's written. A relative one has the largest as 100. Brackets give the direction of the field that is absorbed. Only the main shares of the kinetic energy are given.", "The values leave out spin–orbit coupling."], "caution": "Some of these results are doubtful; see the notes after them.", "structure": {"cell": {"a": 4.062, "c": 20.121}, "sites": [["Zn", "3a", 0, 0, 0], ["Sn", "3a", 0, 0, 0.4767], ["As", "3a", 0, 0, 0.8699], ["P", "3a", 0, 0, 0.3538]], "relaxed_in": "r²SCAN", "starting_structure": "a calculated one from the Alexandria database"}, "values": {"infrared_active_lines": 6, "strongest_line_cm-1": null}, "ground_state": {"method": "r²SCAN", "program": "dft", "energy_above_hull_meV_per_atom": 39, "magnetic_order": "none"}, "notes_on_the_results": {"notes": ["In r²SCAN the least direct gap is only 0.24 eV, under our limit of 0.3 eV, below which the response to a field may not be converged. So the spectrum's numbers are only as calculated, and none but the number of lines counts as a value.", "The Born charges, as means over directions and each element's atoms, are 1.89 for Zn, 2.34 for Sn, −1.95 for As and −2.29 for P.", "The highest longitudinal wave lies at 346 cm⁻¹.", "The remaining notes are on the crystal's structure and ground state.", "In r²SCAN, a gap as narrow as this crystal's is often half the real one, or less."]}, "run_times": {"this_property": ["r²SCAN DFPT Γ-point phonons, permittivity and Born charges with their ground state (4 atoms, 500 k-points, 5,324-point k-mesh for the density and further k-points of its own for the field's response): 70 s on 16 vCPUs (AMD EPYC)."]}}